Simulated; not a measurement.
{"step": "CHCHC* → CCHC* + H*", "face": "HfSi(210)", "about": "Part of a network of reactions for the thermal atomic layer deposition of HfSi on itself. The slab was cut from the crystal at rev-vdW-DF2's lattice (a = 6.878, b = 3.778, c = 5.234 Å), and is 6.0 Å thick, with its lowest 42% of atoms held and Si outermost. In rev-vdW-DF2 it had the lowest surface energy of 39 endings of 9 low-index faces that aren't polar, each in its smallest cell, at chemical potentials midway between those of the film's equilibria with its two neighbouring solids. In rev-vdW-DF2's tests of this slab with Cl, CO and an adatom, a finer k-mesh than the energies' moved an energy of adsorption by up to 0.004 eV (0.2%), a wider cell (where the site was the same) by 0.009 eV (0.5%), and more held layers by 0.07 eV (4.1%), where the percentages are of those energies' mean size.", "method": "Plane-wave PAW DFT in our DFT code. rev-vdW-DF2 made the structures and vibrations, from starts that learned potentials proposed, and r²SCAN+rVV10, optB88-vdW and RPBE are single points on those structures. optB88-vdW is close kin to rev-vdW-DF2, so their agreement shows little, and RPBE has no dispersion, so it binds large fragments too weakly. A star marks what is adsorbed. Each fragment is alone in its cell on a clean face, where a film that grows is crowded and rough. Energies are electronic, with no zero-point energy unless they say so. The slab is Hf24Si24, with its lowest 20 atoms held, in a cell of 1.07 nm² by 22.5 Å, with a dipole correction. Its k-mesh is 2×2 shifted for structures and 3×3 for energies, which are extrapolated from a Gaussian smearing of 0.2 eV. Each energy had a search for lower electronic states. rev-vdW-DF2's also tested for a magnet, and the other methods have spin only where it found one. Wavenumbers are with the slab held still, so by the reduced mass the stretch of a bond to one of its atoms is too low, by up to about half where that atom is much the lighter. Reactants and products are each at their lowest found, and apart, from runs that aren't among those timed here. Atoms count as bonded within 1.22 times the sum of their covalent radii plus 0.1 Å, and hollows of different stacking aren't told apart.", "search": "The learned potential PET-MAD began 18 scans and 40 guesses with the bonds half made, and refined the lowest, which it also tried at 24 other places. Another learned potential climbed from 32 copies of the lowest tops. DFT tried 2 of the lowest paths, and a lower one may exist. Moves between sites and conformers are taken to be faster than the step. One calculator jumped between all these structures, which is the likely cause of any warning on its trajectory's energy.", "known_errors": ["Against 15 barriers of small molecules on Ru, Rh, Ir and NiAl, derived from measurements (three are those of functionals that match molecular beams, one of them RPBE), the mean absolute error was 0.41 eV (46% of the mean size) in rev-vdW-DF2, 0.50 (55%) in r²SCAN+rVV10, 0.35 (39%) in optB88-vdW and 0.16 (18%) in RPBE. On average rev-vdW-DF2 put the 7 from the gas 0.56 eV (77%) too low, the 5 splittings on the surface 0.29 eV (31%) too low and the 3 recombinations 0.28 eV (22%) too high. In rev-vdW-DF2, 29 differences between them of over 0.2 eV (0.87 on average) were 58% off, and 86% had the right sign. So rev-vdW-DF2 missed our pass mark (0.2 eV and 25%, with differences under 50% off and 85% right in sign). RPBE met it. Trends between faces are barely tested. No measured case had a halogen, a precursor or a large ligand, or was on Mo or a silicide.", "A random 162 steps were searched again on PET-MAD alone, about three times as hard and from another seed. In rev-vdW-DF2 its top was over 0.1 eV lower (about 14% of a typical barrier) in 24, and that much higher in 11. Only 10 of the lower ones were converged saddles that lead to the products, and those were at most 0.5 eV lower.", "As a test of the program alone, VASP made r²SCAN+rVV10 single points on the same structures for 1099 steps of smaller fragments without spin. Its barriers differed from our DFT code's by a mean 0.004 eV (0.6% of their mean size), and by at most 0.03."], "outcome": "The top is a saddle that was converged on DFT's forces, with a negative curvature along its mode. DFT relaxations from its two sides gave the structures before and after it. Those could stop at 0.05 eV/Å, so either may be a shelf and no true minimum.", "top_above_the_reactants_eV": {"rev-vdW-DF2": 1.24, "r²SCAN+rVV10": 1.32, "optB88-vdW": 1.28, "RPBE": 1.25, "range": "0.08 eV, 6% of their mean size (0.08 eV without RPBE)"}, "reaction_energy_eV": {"rev-vdW-DF2": 0.61, "r²SCAN+rVV10": 0.67, "optB88-vdW": 0.61, "RPBE": 0.65, "range": "0.06 eV, 9% of their mean size (0.06 eV without RPBE)", "signs": "agree"}, "rates": {"about": "By transition-state theory, at kT/h over the highest in free energy of the top and the two sides, with no tunnelling, diffusion or count of equivalent paths. Where two fragments meet, a constant is per site, and is to be multiplied by both coverages. The adsorbate's atoms vibrate harmonically on a rigid slab, with imaginary modes and those under 50 cm⁻¹ raised to that, which understates the entropy of what is loosely bound.", "°C": [200, 300, 400], "forward": {"rev-vdW-DF2_zero_point_change_to_the_top_eV": -0.16, "rev-vdW-DF2_prefactor_over_the_top_at_300_°C_per_s": "9.4e+12", "log10_rate_constant_per_s": {"rev-vdW-DF2": [1.4, 3.4, 4.9], "r²SCAN+rVV10": [0.6, 2.8, 4.4], "optB88-vdW": [0.9, 3.1, 4.6], "RPBE": [1.3, 3.4, 4.9], "range": [0.8, 0.6, 0.5], "range_without_RPBE": [0.8, 0.6, 0.5]}}, "backward": {"rev-vdW-DF2_zero_point_change_to_the_top_eV": -0.04, "rev-vdW-DF2_prefactor_over_the_top_at_300_°C_per_s": "8.4e+12", "log10_rate_constant_per_s": {"rev-vdW-DF2": [6.5, 7.7, 8.5], "r²SCAN+rVV10": [6.4, 7.6, 8.4], "optB88-vdW": [6.1, 7.4, 8.2], "RPBE": [6.9, 8.0, 8.7], "range": [0.8, 0.6, 0.5], "range_without_RPBE": [0.4, 0.3, 0.3]}}}, "in_rev-vdW-DF2": {"apart": {"CHCHC*": "C to 2 Hf and 1 Si (×2); C to 1 Hf", "CCHC*": "C to 2 Hf and 1 Si (×2); C to 1 Hf", "H*": "H to 2 Hf"}, "along_the_path": {"before": {"eV_against_the_top_on_the_structures_mesh": -0.96, "parting_C4–H5_Å": 1.13, "bonded": "C to 2 Hf and 1 Si (×2); C to 1 Hf; H to 1 Hf"}, "top": {"eV_against_the_top_on_the_structures_mesh": 0.0, "parting_C4–H5_Å": 1.62, "bonded": "C to 2 Hf and 1 Si (×2); C to 1 Hf; H to 1 Hf and 1 Si"}, "after": {"eV_against_the_top_on_the_structures_mesh": -0.35, "parting_C4–H5_Å": 2.52, "bonded": "C to 2 Hf and 1 Si (×2); C to 1 Hf; H to 1 Hf and 1 Si"}}, "at_the_top": {"bonds_to_the_slab_Å": {"C1–Si(s)": [1.91], "C1–Hf(s)": [2.19, 2.37], "C2–Hf(s)": [2.41], "C4–Si(s)": [2.06], "C4–Hf(s)": [2.2, 2.4], "H5–Si(s)": [1.8], "H5–Hf(s)": [1.98]}, "own_bonds_Å": {"C1–C2": 1.44, "C2–H3": 1.1, "C2–C4": 1.42}, "bader_charge_e": -2.73, "bader_charges_e": {"C1": -1.34, "C2": -0.12, "H3": 0.04, "C4": -1.06, "H5": -0.26}, "work_function_eV": {"clean": 4.4, "with_it": 4.5}, "d_band_centre_of_the_bonded_atoms_when_clean_eV": 1.4, "largest_move_of_a_slab_atom_Å": 0.23, "wavenumbers_cm-1": "1032i 276 344 383 430 445 476 668 741 818 1118 1159 1257 1372 2948", "structure_Å": "C1 0.00 0.00 0.90; C2 0.27 1.31 1.44; H3 -0.33 1.67 2.29; C4 1.14 2.24 0.81; H5 0.25 3.59 1.01; Hf(s) -0.43 1.52 -0.86; Hf(s) -0.99 -1.57 -0.26; Si(s) 1.54 -0.68 0.00; Si(s) 2.37 1.55 -0.69; Hf(s) 1.66 4.08 -0.29; Si(s) -1.12 4.16 0.01"}}, "run_times": ["a search for a fragment's poses with the learned potential PET-MAD (53 atoms): 312 s on 16 vCPUs (Intel Xeon).", "a search for a step's saddles with the learned potential PET-MAD (53 atoms): 403 s on 16 vCPUs (AMD EPYC).", "rev-vdW-DF2 search for a saddle and its ends in our DFT code, with the learned potential PET-MAD choosing the steps (53 atoms): 311 s on 16 vCPUs (AMD EPYC).", "rev-vdW-DF2 relaxation of a slab in our DFT code (48 atoms): 69 s on 16 vCPUs (Intel Xeon).", "rev-vdW-DF2 single point on a slab in our DFT code, with a search for lower electronic states, 3 runs (48 to 53 atoms): 25 to 251 s each on 16 vCPUs (AMD EPYC, Intel Xeon).", "r²SCAN+rVV10 single point on a slab in our DFT code, with a search for lower electronic states, 2 runs (48 to 53 atoms): 90 to 109 s each on 16 vCPUs (AMD EPYC, Intel Xeon).", "optB88-vdW single point on a slab in our DFT code, with a search for lower electronic states, 2 runs (48 to 53 atoms): 33 to 50 s each on 16 vCPUs (AMD EPYC).", "RPBE single point on a slab in our DFT code, with a search for lower electronic states, 2 runs (48 to 53 atoms): 24 to 30 s each on 16 vCPUs (AMD EPYC).", "searches for saddles and their ends with a learned potential, and not DFT (53 atoms): 21 s on one shared H100.", "rev-vdW-DF2 force constants of an adsorbate by finite differences in our DFT code (53 atoms): 324 s on 16 vCPUs (AMD EPYC)."]}